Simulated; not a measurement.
{"formula": "Y5Pt2O12", "space_group": "C2/m", "property": "electric field gradients and quadrupole couplings", "method": {"name": "r²SCAN", "program": "dft", "known_error": "In our tests on 74 crystals, none a known magnet or with a U, 83 quadrupole couplings lay typically 10% from the measured ones, but small ones can be far off, and in four salts with nearly degenerate d orbitals Fe's Mössbauer splittings were mostly 1.6 to 3 times too large."}, "notes": ["The gradients are for atoms at rest. Vzz is the tensor's principal value of largest size. A coupling is the size of eQVzz/h, for the isotope's tabulated quadrupole moment Q (Stone, IAEA, INDC(NDS)-0833, 2021). A site's number counts its element's sites in the structure's order.", "Spin–orbit coupling is left out, which can move the gradients at and beside Pt. In our tests it moved some heavy elements' by next to nothing, and Bi's in Bi₂Se₃ by over half.", "The gradients are those of the magnetic state, whose order, uneven filling of the orbitals or slight distortion can give a site a gradient or an asymmetry that the structure's symmetry forbids. Where it makes a site's atoms differ, the largest is given. An NQR line leaves out the hyperfine field of that order, which would split it.", "The remaining notes are on the crystal's structure and ground state.", "Without a U, r²SCAN can turn an insulating oxide or halide with moments into a metal.", "r²SCAN can give a metal moments that are too large, or that the real one lacks, and can choose the wrong order."], "caution": "Some of these results are doubtful; see the notes after them.", "values": {"sites": {"Y1": {"Vzz_1e21_V_per_m2": -7.49, "asymmetry": 0.24}, "Y2": {"Vzz_1e21_V_per_m2": 4.18, "asymmetry": 0.73}, "Y3": {"Vzz_1e21_V_per_m2": 4.02, "asymmetry": 0.44}, "Pt": {"Vzz_1e21_V_per_m2": null}, "O1": {"Vzz_1e21_V_per_m2": -11.3, "asymmetry": 0.47, "Vzz_axis": "at 90° to its shortest bond (to Pt)", "isotope": "17O", "quadrupole_coupling_size_MHz": 6.97, "highest_NQR_line_MHz": 2.01}, "O2": {"Vzz_1e21_V_per_m2": -9.82, "asymmetry": 0.53, "Vzz_axis": "at 90° to its shortest bond (to Pt)", "isotope": "17O", "quadrupole_coupling_size_MHz": 6.08, "highest_NQR_line_MHz": 1.74}, "O3": {"Vzz_1e21_V_per_m2": -1.02, "asymmetry": 0.33, "Vzz_axis": "towards a neighbouring Y", "isotope": "17O", "quadrupole_coupling_size_MHz": 0.63, "highest_NQR_line_MHz": 0.185}, "O4": {"Vzz_1e21_V_per_m2": 10.9, "asymmetry": 0.16, "Vzz_axis": "towards a neighbouring Pt", "isotope": "17O", "quadrupole_coupling_size_MHz": 6.78, "highest_NQR_line_MHz": 2.02}}}, "structure": {"cell": {"a": 12.388, "b": 5.925, "c": 7.18, "beta": 107.06}, "sites": [["Y", "2a", 0, 0, 0], ["Y", "4i", 0.2991, 0, 0.1391], ["Y", "4i", 0.3058, 0, 0.6666], ["Pt", "4h", 0, 0.2479, 0.5], ["O", "4i", 0.0003, 0, 0.3179], ["O", "4i", 0.4997, 0, 0.3128], ["O", "8j", 0.1514, 0.249, 0.0726], ["O", "8j", 0.1671, 0.2636, 0.5857]], "relaxed_in": "r²SCAN", "starting_structure": "a calculated one from the Alexandria database"}, "ground_state": {"method": "r²SCAN", "program": "dft", "energy_above_hull_meV_per_atom": 33, "magnetic_order": "ferromagnetic", "kind_of_order_is_decided_in_this_method": false}, "notes_on_the_results": {"notes": ["In 10²¹ V/m², Vzz comes out as +12.7 (asymmetry 0.38) at Pt. That isn't given as a value, since it's what is left of large parts that cancel, on which our codes have disagreed.", "By Löwdin's projections, O1's p orbital along the axis of Vzz holds 1.80 electrons, and the two across it 1.55 each on average; O2's p orbital along the axis of Vzz holds 1.77 electrons, and the two across it 1.57 each on average; O4's p orbital along the axis of Vzz holds 1.49 electrons, and the two across it 1.75 each on average. These counts move charge from anions to cations, so they compare only between sites with like neighbours, and to about 0.03 electron. In our tests such counts followed large changes of a gradient, but not always those of about 10%.", "At Y1, Y2 and Y3, a coarser mesh of k-points may change the gradient by up to a quarter, or by 0.04 × 10²¹ V/m² where it is small.", "The remaining notes are on the crystal's structure and ground state.", "The magnetic order is undecided, since the lowest states are too close to rank with confidence.", "Spin–orbit coupling takes the ground state's density of states at the Fermi level from 0.29 to 0.42 per eV per atom."]}, "run_times": {"this_property": ["r²SCAN single point with electric field gradients, 2 runs (19 atoms, spin-polarised): 56 s (392 k-points) and 1.7 min (784 k-points) on 16 vCPUs (AMD EPYC).", "r²SCAN single point (19 atoms, 392 k-points, spin-polarised): 83 s on 16 vCPUs (AMD EPYC).", "Together these used 65 vCPU-minutes."]}}